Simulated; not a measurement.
{"fragment": "dmap", "formula": "C5H12NO", "abbreviations": {"dmap": "1-dimethylamino-2-propoxide, C5H12NO"}, "face": "Ni(111)", "about": "Part of a network of reactions for the thermal atomic layer deposition of Ni on itself. The slab was cut from the crystal at rev-vdW-DF2's lattice (a = 3.497 Å), and is 6.1 Å thick, with its lowest 50% of atoms held. It's a magnet in rev-vdW-DF2, with up to 0.7 μB on an atom, and the learned potentials that proposed its structures take no spin. In rev-vdW-DF2's tests of this slab with Cl, CO and an adatom, a finer k-mesh than the energies' moved an energy of adsorption by up to 0.01 eV (0.8%), a wider cell (where the site was the same) by 0.007 eV (0.4%), and more held layers by 0.01 eV (0.6%), where the percentages are of those energies' mean size. r²SCAN+rVV10 makes the clean slab a stronger magnet than rev-vdW-DF2 does (0.81 μB an atom against 0.65), and can stand apart on it: counted from CH₄ and H₂, it puts a C atom 0.48 eV higher, against at most 0.13 on the pure metals without spin.", "method": "Plane-wave PAW DFT. rev-vdW-DF2 made the structures and vibrations, from starts that learned potentials proposed, and r²SCAN+rVV10, optB88-vdW and RPBE are single points on those structures. optB88-vdW is close kin to rev-vdW-DF2, so their agreement shows little, and RPBE has no dispersion, so it binds large fragments too weakly. A star marks what is adsorbed. Each fragment is alone in its cell on a clean face, where a film that grows is crowded and rough. Energies are electronic, with no zero-point energy unless they say so. The slab is Ni64, with its lowest 32 atoms held, in a cell of 0.85 nm² by 22.5 Å, with a dipole correction. Its k-mesh is 2×2 shifted for structures and 3×3 shifted for energies, which are extrapolated from a Gaussian smearing of 0.2 eV. Each energy had a search for lower electronic states. rev-vdW-DF2's also tested for a magnet, and the other methods have spin only where it found one. Free molecules and solids were relaxed in rev-vdW-DF2 too, in cells and meshes of their own, and each method has one cutoff for them and the slab. Atoms count as bonded within 1.22 times the sum of their covalent radii plus 0.1 Å, and hollows of different stacking aren't told apart. Wavenumbers are with the slab held still, so by the reduced mass the stretch of a bond to one of its atoms is too low, by up to about half where that atom is much the lighter.", "search": "The learned potential PET-MAD relaxed 112 starts, which were made by docking it at random sites. It then tried 96 changes to the lowest. Another learned potential relaxed 144 more starts. DFT relaxed 4 of the proposed structures.", "known_errors": ["Against 9 binding energies of H, O and small molecules on Ru, Rh and Ir, derived from measurements, the mean absolute error was 0.33 eV (29% of the mean size) in rev-vdW-DF2, 0.49 (43%) in r²SCAN+rVV10, 0.33 (29%) in optB88-vdW and 0.29 (25%) in RPBE. In rev-vdW-DF2, all of them were too strong. RPBE's error is mostly that of NH₃ and two alkanes, which it binds too weakly or not at all. In rev-vdW-DF2, 7 differences between them of over 0.2 eV (0.61 on average) were 25% off, and 100% had the right sign. So rev-vdW-DF2 missed our pass mark (0.2 eV and 25%, with differences under 50% off and 85% right in sign). Trends between faces are barely tested. No measured case had a halogen, a precursor or a large ligand, or was on Mo or a compound.", "A random 75 early fragments were searched again, about three times as hard and from another seed. In rev-vdW-DF2 that found a state over 0.1 eV lower (3% of a mean formation energy) in 6 of them, by at most 0.8 eV. The larger ones among them had had about 50 to 65 starts on PET-MAD, where later ones have 112."], "first_starts_that_became_something_else_on_PET-MAD": {"CH3N(CH2)CH3* + CH3CHO*": 5, "CH3N(CH3)CH2C(CH3)O* + H*": 3, "CH3N(CH2)CH3* + CH3CO* + H*": 2}, "formation_energy_eV": {"reaction": "5 CH4(g) + H2O(g) + NH3(g) → dmap* + 6.5 H2(g)", "rev-vdW-DF2": 3.11, "r²SCAN+rVV10": 3.11, "optB88-vdW": 2.92, "RPBE": 5.98, "range": "3.06 eV, 81% of their mean size (0.19 eV without RPBE)", "signs": "agree"}, "in_rev-vdW-DF2": {"bonded": "O to 3 Ni; N to 1 Ni", "bonds_to_the_slab_Å": {"O7–Ni(s)": [1.95, 1.95, 1.99], "N11–Ni(s)": [2.18]}, "own_bonds_Å": {"C1–C5": 1.52, "C5–O7": 1.44, "C5–C8": 1.52, "C8–N11": 1.49, "N11–C12": 1.48, "N11–C16": 1.48}, "bader_charge_e": -0.46, "bader_charges_e": {"C1": 0.01, "C5": 0.49, "O7": -1.05, "C8": 0.29, "N11": -0.91, "C12": 0.28, "C16": 0.28}, "work_function_eV": {"clean": 5.33, "with_it": 3.64}, "d_band_centre_of_the_bonded_atoms_when_clean_eV": -1.46, "moment_of_the_cell_μB": {"clean": 41.45, "with_it": 41.53}, "largest_move_of_a_slab_atom_Å": 0.25, "wavenumbers_cm-1": "62 74 85 163 173 204 208 229 250 293 313 320 350 400 457 478 525 545 815 844 898 918 978 999 1037 1063 1078 1108 1148 1163 1212 1264 1289 1306 1349 1361 1378 1394 1411 1419 1422 1427 1434 1438 1446 2862 2869 2875 2915 2929 2941 2969 2978 3000 3007 3011 3016", "poses_and_their_eV_above_it_on_the_structures_mesh": [["O to 3 Ni; N to 1 Ni", 0.0], ["O to 3 Ni; N to 1 Ni", 0.11], ["O to 3 Ni; N to 1 Ni", 0.16], ["O to 2 Ni; N to 1 Ni", 0.35]], "structure_Å": "C1 0.00 0.00 3.34; H2 0.55 0.86 2.93; H3 0.13 -0.02 4.44; H4 -1.07 0.13 3.11; C5 0.50 -1.29 2.72; H6 -0.07 -2.15 3.12; O7 0.28 -1.27 1.30; C8 1.99 -1.47 2.99; H9 2.53 -0.59 2.60; H10 2.13 -1.49 4.10; N11 2.64 -2.68 2.42; C12 1.99 -3.90 2.94; H13 0.97 -3.99 2.54; H14 2.55 -4.78 2.60; H15 1.96 -3.88 4.05; C16 4.04 -2.68 2.91; H17 4.56 -1.77 2.57; H18 4.06 -2.72 4.02; H19 4.58 -3.55 2.51; Ni(s) 0.21 -2.74 0.03; Ni(s) -1.07 -0.50 0.06; Ni(s) 1.51 -0.48 0.01; Ni(s) 2.72 -2.69 0.24"}, "run_times": ["a search for a fragment's poses with the learned potential PET-MAD (83 atoms): 732 s on 16 vCPUs (AMD EPYC).", "relaxations with a learned potential, and not DFT (83 atoms): 39 s on one shared H100.", "rev-vdW-DF2 relaxation of a slab, 5 runs (64 to 83 atoms): 78 to 437 s each on 16 vCPUs (AMD EPYC, Intel Xeon).", "rev-vdW-DF2 single point on a slab, with a search for lower electronic states, 3 runs (64 to 83 atoms): 145 to 559 s each on 16 vCPUs (AMD EPYC, Intel Xeon).", "r²SCAN+rVV10 single point on a slab, with a search for lower electronic states, 2 runs (64 to 83 atoms): 550 to 924 s each on 16 vCPUs (Intel Xeon).", "optB88-vdW single point on a slab, with a search for lower electronic states, 2 runs (64 to 83 atoms): 136 to 158 s each on 16 vCPUs (AMD EPYC).", "RPBE single point on a slab, with a search for lower electronic states, 2 runs (64 to 83 atoms): 181 to 316 s each on 16 vCPUs (AMD EPYC, Intel Xeon).", "rev-vdW-DF2 force constants of an adsorbate by finite differences in the DFT code, 4 runs (83 atoms): 709 to 2,008 s each on 16 vCPUs (AMD EPYC, Intel Xeon)."]}